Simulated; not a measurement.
{"property": "capture of carriers at a defect's level", "host": "fluorite CaF₂", "formula": "CaF2", "space_group": "Fm-3m", "defect": "Na on a site of Ca", "symbol": "Na_Ca", "level": "(+1/0)", "series": ["Capture at the levels of Na_Ca in fluorite CaF₂", "Capture at the (+1/0) level of Na_Ca in fluorite CaF₂, alone and with a neighbouring defect", "Capture at the (+1/0) level of defects on a site of Ca in fluorite CaF₂", "Capture at the (+1/0) level of Na on a cation's site, in several hosts"], "method": "Every value is calculated by DFT, and not measured, in our plane-wave PAW DFT code. Each is under its method's name: the screened hybrid HSE06; DD-r²SCAN, which is r²SCAN with a share of 1/ε∞ = 0.456 of unscreened exact exchange; the middle-range hybrid HISS; or plain r²SCAN, whose gap is too narrow. The cell has 120 sites, on r²SCAN's lattice, with one mean-value k-point and smooth cutoffs centred on 510 eV (HSE06 and HISS) and 570 eV (DD-r²SCAN and r²SCAN). Each charge's start came from a search of many sites, shapes and spins in r²SCAN and HSE06, on an earlier build. HSE06 relaxed those starts. To find two states that a downhill path joins, one charge's structure is then given the other charge and relaxed. Each method relaxed both states at those spins, and followed each along the line through the minima, with closed shells kept unpolarised. Lower electronic states were searched for at both minima's structures, and not at the other points. The points take a looser SCF tolerance than the default, which moved a test's energy by under 0.2 meV. Where the carrier leaves its orbital on the defect, the difference of the two curves is extended as a straight line. Levels have Kumagai and Oba's correction (Phys. Rev. B 89, 195205), and count from that method's own band edges. The ions beyond the cell are added, as a second vibration that a point charge displaces, to the relaxation energies, Huang–Rhys factors, light, barriers and cross-sections. Cross-sections follow Alkauskas, Yan and Van de Walle (Phys. Rev. B 90, 075202), on each method's anharmonic curves. All take HSE06's electron–phonon coupling with the bands within 26 meV of the edge, uncorrected for the cell's charge, and a point charge's Sommerfeld factor at HSE06's harmonic mean mass. That analysis is by our own code. There is no spin–orbit coupling, dispersion term, vibrational entropy or narrowing of the gap by vibrations.", "lab_check": {"result": "This kind missed most of the marks that were set before it was compared with measurements. Only its levels passed. The figures are HSE06's, mostly for Si, Ge and GaN, and no gate oxide or silicon nitride was checked.", "levels": "Passed in HSE06 and DD-r²SCAN, and missed in the other two. 55 of 57 were found, and missed by 0.13 eV on average (10% of the gap), and by up to 0.67. DD-r²SCAN's missed by 0.13, HISS's by 0.18 and r²SCAN's by 0.28. Differences within a host missed by 0.14 eV, which is 90% of their mean size, though those over 0.2 eV had the right sign in 93% of pairs. The only three in oxides (Ga₂O₃ and ZnO) were all about 0.4 eV too shallow (34 to 71% of their depth). HSE06's gaps of GaN and AlN are 8% too narrow, and the other hybrids' 5 to 16% too wide. Oxides' gaps may be further off.", "relaxation_energies": "Missed. 20 were too large by 0.17 eV on average (53% of the measured mean), as an offset and not a factor, and the other hybrids' were larger still. In GaN about 0.07 eV of that comes from how the measured ones are defined. Changes within a host were good to 28%, and those over 0.1 eV had the right sign in 96% of pairs. Ten phonon energies were 37% too low, largely as they leave out the ions beyond the cell.", "light": "Missed. All 16 energies were too low, by 0.45 eV on average (17%; DD-r²SCAN's missed by 12% and HISS's by 11%) and by up to 1.3 in ZnO, though changes over 0.2 eV within a host all had the right sign. Ten widths in GaN were within 11% on average, but their order was unreliable.", "cross_sections": "Missed badly. 30 of 44 got a value. The 16 that release under three times their relaxation energy were off by a median factor of 10, and by up to 10⁵. The other 14 were off by a median factor of about 6,000, and by up to 10¹⁰ or more, nearly all too low, as were all 7 at attractive centres.", "barriers": "Missed. The cross-sections' own had a value for only 11, which missed by 0.02 eV on average, or as much as their size. Of the 16 classical barriers on the curves, 8 were under 0.1 eV, and the rest were 0.12 to 2.3 eV. So a high barrier or a small cross-section here doesn't show that the real capture is slow."}, "known_error": "A random sample, of 69 levels of 25 defects, was repeated in HSE06 in a cell about twice as large, at one k-point. In gaps over 2 eV the levels moved by 0.3% of the gap on average, the relaxation energies by 1.5% of their mean and the barriers by 5% of theirs. In narrower gaps those were 1.3%, 7% and 27%, the last mostly in a few cases. Cross-sections typically moved under twofold, but at worst by over 10⁵ (in Ge). By the later, fuller set of those repeats, about one in nine distances between the minima, and one in seven Huang–Rhys factors, moved by 10% or more. Searching 26 crossings in all coordinates changed their barriers by about 20% of their mean, and lowered 5 by over 0.1 eV. In a small cell, VASP's HSE06 repeated 172 sums of the two relaxation energies to 0.3% of their mean in the wider gaps, and to 0.5% in the narrower. In one more it ended in another electronic state, and was 55% higher. A barrier that rests on an extended curve is rough. Searching 61 defects again, with three times the random moves, found a lower state at 7 of their 183 stable charges (4%).", "definitions": "Q is the mass-weighted distance along the straight line from the higher charge's minimum (x = 0) to the lower's (x = 1). A charge's relaxation energy is its energy at the other's structure above its own minimum. Its phonon energy is from the cell's curvature along Q about that minimum, and its Huang–Rhys factor counts the phonons in its relaxation. A barrier on the curves is the least classical energy at which the two states meet, with the carrier at its band's edge. Tunnelling or a crossing off the line can make a real activation energy far lower, and a repulsive centre's field adds to it. Marcus's is (released − λ)²/4λ, for the mean relaxation energy λ, where the two are within twofold. A capture is inverted if it releases more than the final charge's relaxation energy. Light's energies are vertical ones, between the level and that band's edge. They're given where they lie in the gap and both charges keep the carrier on the defect, and don't show that it glows. A width is at half height, for a Gaussian. It takes one vibration along the line for all those in the cell, and so is narrower than they would give wherever soft and stiff ones both take part. A cross-section is for direct capture by many phonons alone, into one final structure, and is the coefficient over √(3kT/m), with the density-of-states mass. It leaves out capture through excited or hydrogen-like states, other vibrations, Auger capture and light, so a real one can be far larger. The carrier is taken to be in its band, though many oxides trap holes by themselves. A host's atom between the sites, with an empty site beside it, has sometimes just swung aside by about 1 Å, with its bonds whole. A small v is a vacancy.", "notes_with_values_in_HSE06_unless_they_name_another_method": ["Some of these results are doubtful; see the notes after them."], "band_gap_eV": {"HSE06": 9.44, "DD-r²SCAN": 12.76, "HISS": 10.6, "r²SCAN": 8.03}, "level_above_valence_band_eV": {"HSE06": 0.69, "DD-r²SCAN": 2.7, "HISS": 1.2, "r²SCAN": -0.25}, "distance_between_the_minima_u½Å": {"HSE06": 4.36, "DD-r²SCAN": 4.55, "HISS": 4.44, "r²SCAN": 4.08}, "longest_move_of_an_atom_Å": {"HSE06": 0.52, "DD-r²SCAN": 0.61, "HISS": 0.56, "r²SCAN": 0.48}, "part_of_each_relaxation_energy_from_ions_beyond_the_cell_eV": 0.56, "states": [{"charge": 1, "net_spin_μB": 2, "structure_in_HSE06": "One Na lies 0.32 Å from an 8-fold site of Ca, with 8 F at 2.23 to 2.44 Å.", "relaxation_is_a_rough_one_from_an_extended_curve_in": "HSE06, HISS and r²SCAN", "relaxation_energy_eV": {"HSE06": 2.74, "DD-r²SCAN": 2.56, "HISS": 2.63, "r²SCAN": 1.5}, "phonon_energy_meV": {"HSE06": 41, "DD-r²SCAN": 46, "HISS": 45, "r²SCAN": 28}, "Huang_Rhys_factor": {"HSE06": 63.0, "DD-r²SCAN": 53.0, "HISS": 56.0, "r²SCAN": 43.0}}, {"charge": 0, "net_spin_μB": 1, "structure_in_HSE06": "One Na lies on an 8-fold site of Ca, with 8 F at 2.27 to 2.46 Å.", "relaxation_energy_eV": {"HSE06": 3.02, "DD-r²SCAN": 3.82, "HISS": 3.54, "r²SCAN": 2.16}, "phonon_energy_meV": {"HSE06": 34, "DD-r²SCAN": 34, "HISS": 34, "r²SCAN": 33}, "Huang_Rhys_factor": {"HSE06": 83.0, "DD-r²SCAN": 100.0, "HISS": 97.0, "r²SCAN": 58.0}}], "electron_capture": {"reaction": "Na_Ca(+1) + e⁻ → Na_Ca(0)", "centre": "attractive", "energy_released_eV": {"HSE06": 8.75, "DD-r²SCAN": 10.06, "HISS": 9.4, "r²SCAN": 8.28}, "barrier_rests_on_an_extended_curve_in": "HSE06, DD-r²SCAN, HISS and r²SCAN", "barrier_on_the_curves_eV": {"HSE06": "over 2.5", "DD-r²SCAN": "over 2.5", "HISS": "over 2.5", "r²SCAN": "over 2.5"}, "Marcus's_barrier_eV": {"HSE06": "over 2.5", "DD-r²SCAN": "over 2.5", "HISS": "over 2.5", "r²SCAN": "over 2.5"}, "emitted_light_eV": {"HSE06": 5.73, "DD-r²SCAN": 6.24, "HISS": 5.86, "r²SCAN": 6.12}, "its_width_at_0_K_eV": {"DD-r²SCAN": 1.02, "r²SCAN": 0.6}, "absorbed_light_that_frees_the_carrier_eV": {"DD-r²SCAN": 12.62}, "doubts_on_the_cross_section": "The coupling was taken at a minimum beyond the stretch over which the curves follow one orbital, so it may be another orbital's. An attractive centre often captures much faster through its hydrogen-like states.", "direct_multiphonon_cross_section_at_300_K_cm²": {"HSE06": "under 1e-24", "DD-r²SCAN": "under 1e-24", "HISS": "under 1e-24", "r²SCAN": "under 1e-24"}, "in_HSE06": {"coupling_eV_per_u½Å": 0.012, "coupling_taken_at": "Na_Ca(+1)", "Sommerfeld_factor_at_300_K": 17.0}}, "hole_capture": {"reaction": "Na_Ca(0) + h⁺ → Na_Ca(+1)", "centre": "neutral", "energy_released_eV": {"HSE06": 0.69, "DD-r²SCAN": 2.7, "HISS": 1.2, "r²SCAN": -0.25}, "barrier_rests_on_an_extended_curve_in": "HSE06, DD-r²SCAN, HISS and r²SCAN", "barrier_on_the_curves_eV": {"DD-r²SCAN": 0.0}, "Marcus's_barrier_eV": {"HSE06": 0.42, "DD-r²SCAN": 0.02, "HISS": 0.29, "r²SCAN": 0.59}, "emitted_light_eV": {"DD-r²SCAN": 0.14}, "absorbed_light_that_frees_the_carrier_eV": {"HSE06": 3.71, "DD-r²SCAN": 6.52, "HISS": 4.74, "r²SCAN": 1.91}, "no_cross_section": "No usable electron–phonon coupling was obtained."}, "agreement_between_methods": {"the_level_lies": {"in the gap's lower half": "HSE06, DD-r²SCAN and HISS", "outside the gap": "r²SCAN"}, "the_lower_barrier_on_the_curves_is": {"the hole's": "HSE06, DD-r²SCAN, HISS and r²SCAN"}, "the_electron's_capture_is": {"inverted": "HSE06, DD-r²SCAN, HISS and r²SCAN"}, "the_hole's_capture_is": {"not inverted": "HSE06, HISS and r²SCAN", "inverted": "DD-r²SCAN"}, "range_of_λ_among_the_hybrids_as_percent_of_its_mean": 10}, "atoms_in_HSE06": {"orbital_that_takes_the_carrier": "By Löwdin's projections at x = 0.4 and one k-point, which can make like atoms differ, it has 46% on F5 (mostly p) and 44% on F4 (mostly p), and 1% on the half of the atoms that is furthest from the defect.", "bonds_and_near_distances_that_change_most_Å_from_+1_to_0": ["F4–F5 1.94 → 2.84", "Ca3–F5 2.748 → 2.315", "Ca4–F5 2.712 → 2.287", "Ca1–F4 2.610 → 2.297", "Ca2–F4 2.610 → 2.305", "F2–Na1 2.234 → 2.455", "F10–Ca5 2.486 → 2.345"], "columns": "atom | place at x = 0, in Å from the defect's middle | move to x = 1, in Å | moments at x = 0 and 1, in μB | Bader charges likewise", "nearest_atoms": ["Na1 | 0.00 0.00 0.00 | -0.04 0.18 -0.22 | 0.00 0.00 | 0.90 0.91", "F1 | 1.23 1.43 1.19 | -0.01 0.01 0.00 | 0.00 0.00 | -0.85 -0.85", "F2 | 1.18 -1.43 1.25 | -0.01 0.03 -0.04 | 0.00 0.00 | -0.85 -0.85", "F3 | -1.59 -1.37 0.82 | 0.03 0.04 -0.07 | 0.47 0.48 | -0.46 -0.46", "F4 | 0.83 1.38 -1.59 | 0.38 0.06 -0.05 | 0.47 0.00 | -0.47 -0.85", "F5 | -1.11 1.29 -1.58 | -0.51 0.09 -0.06 | 0.50 0.00 | -0.44 -0.85", "F6 | -1.58 -1.30 -1.12 | 0.02 -0.03 -0.07 | 0.49 0.48 | -0.45 -0.46", "F7 | 1.17 -1.38 -1.62 | 0.00 -0.01 -0.01 | 0.00 0.00 | -0.85 -0.85", "F8 | -1.63 1.39 1.17 | 0.01 0.00 0.03 | 0.00 0.00 | -0.85 -0.85", "Ca1 | 2.50 2.78 -0.16 | -0.01 -0.06 -0.07 | 0.00 0.00 | 1.71 1.71", "Ca2 | 2.50 -0.07 -2.98 | -0.01 0.07 0.06 | 0.00 0.00 | 1.71 1.71", "Ca3 | -2.93 2.77 -0.14 | 0.03 -0.07 -0.08 | 0.00 0.00 | 1.71 1.71", "F9 | 3.64 1.37 -1.59 | 0.25 -0.01 0.00 | 0.01 0.00 | -0.85 -0.85", "Ca4 | -3.01 0.00 -3.02 | 0.03 0.08 0.08 | 0.01 0.00 | 1.71 1.71", "F10 | -4.08 1.35 -1.57 | -0.26 -0.01 0.00 | 0.01 0.00 | -0.85 -0.85", "Ca5 | -5.64 2.72 -2.94 | -0.03 -0.01 0.00 | 0.00 0.00 | 1.71 1.71"]}, "curves_in_HSE06": {"columns": "x | Q in u½Å | the cell's energy in eV above its own minimum, of Na_Ca(+1) | of Na_Ca(0). Brackets mark a point that the curve leaves out, as one charge's electrons are changing their state there or before it, and a dash one that wasn't obtained.", "points": ["-0.57 | -2.49 | 2.680 | –", "-0.46 | -2.02 | 1.468 | –", "-0.34 | -1.48 | 0.641 | –", "-0.24 | -1.04 | 0.275 | (3.180)", "0.00 | 0.00 | 0.000 | (2.457)", "0.20 | 0.87 | 0.111 | 1.671", "0.40 | 1.74 | 0.356 | 0.915", "0.60 | 2.61 | (0.616) | 0.401", "0.80 | 3.49 | (0.740) | 0.101", "1.00 | 4.36 | (0.796) | 0.000", "1.24 | 5.39 | (0.963) | 0.147", "1.47 | 6.43 | (1.408) | 0.615", "1.71 | 7.44 | – | 1.418", "1.94 | 8.45 | – | 2.618"]}, "host_crystal": {"primitive_cell_Å": ["2.7193 -2.7193 0.0000", "-2.7193 0.0000 -2.7193", "2.7193 2.7193 0.0000"], "supercell_matrix": [[-4, -3, -1], [-2, 2, 1], [-2, -3, -4]], "nearest_image_Å": 12.8, "means_over_directions_in_r²SCAN": {"optical_permittivity": 2.19, "static_permittivity": 7.24, "mean_longitudinal_optical_phonon_meV": 59}, "masses_of_one_band_and_valley_in_HSE06": {"electron": {"density_of_states": 0.55, "harmonic_mean": 0.55}, "hole": {"density_of_states": 3.4, "harmonic_mean": 1.9}}}, "notes_on_the_results": {"notes_with_values_in_HSE06_unless_they_name_another_method": ["In HSE06, DD-r²SCAN and HISS the carrier changes its orbital on the defect between the minima. The curves keep to one orbital, so barriers beyond that change are less sure.", "In DD-r²SCAN an atom moves by over 0.6 Å, so one straight vibration describes the change only roughly.", "In r²SCAN the level lies outside the gap, so one of the two charges would give up its carrier to a band."]}, "run_times": ["HSE06 relaxation and search for lower electronic states in our DFT code, 3 runs (120 atoms): 19 to 42 s each on one H100.", "HSE06 in our DFT code: both charges' relaxations, the points of both curves, and the searches for lower electronic states (120 atoms): 167 s on one H100.", "HSE06 relaxation of the perfect supercell, and band edges in the primitive cell, in our DFT code (120 atoms): 10 s on one H100.", "HSE06 electron–phonon couplings with the band edges in our DFT code (120 atoms): 102 s on one H100.", "DD-r²SCAN in our DFT code: both charges' relaxations, the points of both curves, and the searches for lower electronic states (120 atoms): 388 s on one H100.", "DD-r²SCAN relaxation of the perfect supercell, and band edges in the primitive cell, in our DFT code (120 atoms): 18 s on one H100.", "HISS in our DFT code: both charges' relaxations, the points of both curves, and the searches for lower electronic states (120 atoms): 216 s on one H100.", "HISS relaxation of the perfect supercell, and band edges in the primitive cell, in our DFT code (120 atoms): 21 s on one H100.", "r²SCAN in our DFT code: both charges' relaxations, the points of both curves, and the searches for lower electronic states (120 atoms): 723 s on 32 vCPUs (AMD EPYC 9755).", "r²SCAN relaxation of the perfect supercell, and band edges in the primitive cell, in our DFT code (120 atoms): 43 s on 32 vCPUs (Intel Xeon)."]}